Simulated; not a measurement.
{"formula": "CsZnPuTe3", "space_group": "Cmcm", "property": "band gap", "method": {"name": "HSE06, without phonons or spin–orbit coupling", "program": "dft", "known_error": "We have no test on such magnets, and in our tests on four magnetic dioxides of actinides HSE06 missed the measured gap by 0.3 eV on average."}, "notes": ["The least direct gap is taken within one spin.", "Spin–orbit coupling, which is left out, splits a partly filled f shell, and may change this gap markedly.", "Coordinates of k are in the reciprocal axes of the conventional cell.", "The remaining notes are on the crystal's structure and ground state.", "A partly filled 5f shell has several states in r²SCAN, and a calculation can end in one that is up to 0.1 eV per atom above the lowest, with another gap and another ranking of the magnetic orders.", "r²SCAN+rVV10 can choose the wrong magnetic order, or give one to a crystal that really has none."], "caution": "The crystal's structure or ground state is in some doubt; see the notes after the results.", "structure": {"cell": {"a": 4.449, "b": 16.677, "c": 11.865}, "sites": [["Cs", "4c", 0, 0.2572, 0.25], ["Zn", "4c", 0, 0.5412, 0.25], ["Pu", "4a", 0, 0, 0], ["Te", "4c", 0, 0.9422, 0.25], ["Te", "8f", 0, 0.3749, 0.5618]], "relaxed_in": "r²SCAN+rVV10", "starting_structure": "a calculated one from the Alexandria database"}, "values": {"band_gap_eV": 1.68, "gap_type": "indirect", "valence_top_at": "Γ", "conduction_bottom_at": "zone-boundary point k = (0.5, 0.5, 0)", "least_direct_gap_eV": 1.84, "least_direct_gap_at": "Γ", "band_gap_with_spin_orbit_eV": null}, "ground_state": {"method": "r²SCAN+rVV10", "program": "dft", "energy_above_hull_meV_per_atom": 0, "band_gap_eV": 0.47, "band_gap_with_spin_orbit_eV": 0.43, "magnetic_order": "ferromagnetic", "kind_of_order_is_decided_in_this_method": false}, "notes_on_the_results": {"notes": ["Both edges belong to the majority spin.", "HSE06 with spin–orbit coupling isn't set up here for magnets. The change that the coupling makes in r²SCAN+rVV10 would leave a gap of 1.64 eV, but what it does to this partly filled shell there needn't hold in HSE06.", "The remaining notes are on the crystal's structure and ground state.", "The ground state's moments on plutonium are the spins alone, without the orbital moments that spin–orbit coupling brings. The real moments on plutonium, and their order, may be quite different, or they may vanish.", "The magnetic order is undecided, since the lowest states are too close to rank with confidence.", "The gap depends on the order: in r²SCAN+rVV10 and on the same k-points, another state, with opposed spins and no net moment, has a gap that is 0.06 eV wider."]}, "run_times": {"this_property": ["HSE06 single point with band energies, 2 runs (12 atoms, 20 k-points, bands at 8 k-points, spin-polarised): 14 to 17 min each on 16 vCPUs (Intel Xeon).", "PBEsol+U single point, 2 runs (12 atoms, 10 k-points, spin-polarised): 37 s to 2.0 min each on 4 vCPUs (Intel Xeon).", "PBEsol+U search for the lowest filling of the orbitals (12 atoms, 10 k-points, spin-polarised, light settings): 4.1 min on 4 vCPUs (Intel Xeon).", "Together these used 8.6 vCPU-hours."]}}